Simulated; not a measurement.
{"formula": "Sr2RhIrSn4", "space_group": "Amm2", "property": "Mössbauer parameters", "of": {"nucleus": "193Ir"}, "method": {"name": "r²SCAN", "program": "dft", "known_error": "These runs use's own PAW data, which differ from the ground state's."}, "notes": ["Spin–orbit coupling is left out, which can move the gradients at and beside Ir and Sn. In our tests it moved some heavy elements' by next to nothing, and Bi's in Bi₂Se₃ by over half."], "structure": {"cell": {"a": 7.652, "b": 4.371, "c": 11.683}, "sites": [["Sr", "2a", 0, 0, 0], ["Sr", "2b", 0.5, 0, 0.1178], ["Rh", "2a", 0, 0, 0.2736], ["Ir", "2b", 0.5, 0, 0.8438], ["Sn", "4c", 0.1991, 0, 0.7146], ["Sn", "4c", 0.2998, 0, 0.4006]], "relaxed_in": "r²SCAN", "starting_structure": "a calculated one from the Open Quantum Materials Database"}, "values": {"sites": {"Ir": {"isomer_shift_mm_per_s": -0.25, "quadrupole_splitting_mm_per_s": -1.76, "Vzz_1e21_V_per_m2": -11.2, "asymmetry": 0.3, "Vzz_axis": "along b"}}}, "ground_state": {"method": "r²SCAN", "program": "dft", "energy_above_hull_meV_per_atom": 2, "magnetic_order": "none"}, "notes_on_the_results": {"notes": ["The parameters are for atoms at rest. Velocities are for the γ ray of 73 keV. The splitting has the sign of eQVzz, for the ground level's tabulated quadrupole moment Q of +751 mb (Stone, IAEA, INDC(NDS)-0833, 2021).", "By Löwdin's projections in the DFT code, Ir's d orbitals hold 8.23 electrons, and dxy + dx²−y² − (dxz + dyz)/2 − dz² is −0.03, with z along the axis of Vzz. These counts move charge from anions to cations, so they compare only between sites with like neighbours, and to about 0.03 electron. A positive imbalance makes Vzz more positive, but uneven p orbitals, which aren't counted, often outweigh it.", "The isomer shift is against Ir metal, from the density at the nucleus by a straight line that is fitted to the measured shifts of 7 sites. So few sites make the known error itself unsure, and five of them are complex ions, which we calculated in salts of our own choice."]}, "run_times": {"this_property": ["r²SCAN single point with electric field gradients (8 atoms, 2,058 k-points): 4.6 min on 4 vCPUs (Intel Xeon).", "r²SCAN single point with electric field gradients on a coarser k-mesh as a check (8 atoms, 960 k-points): 3.3 min on 4 vCPUs (Intel Xeon).", "r²SCAN single point (8 atoms, 540 k-points): 48 s on 4 vCPUs (AMD EPYC).", "Together these used 35 vCPU-minutes."]}}